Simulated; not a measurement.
{"formula": "C10H13N5OS", "space_group": "C2", "property": "refractive index and optical absorption", "method": {"name": "r²SCAN+rVV10 by independent particles, moved to HSE06's gap, without excitons, local fields, phonons or spin–orbit coupling", "program": "dft", "known_error": "In our tests on three crystals of molecules or rare-gas atoms the refractive index was 6 to 9% too high, partly because their relaxed cells are denser than the measured ones."}, "notes": ["Local fields, which are strong in a molecule or a molecular ion, would lower the index most along its bonds, and can halve the birefringence, though they hardly changed a carbonate's.", "The onsets rest on HSE06's gap, which is too narrow in such crystals, and leave out excitons, which lower a real edge and so take back much of that error, or reverse it. In our two tests, that gap lay 0.3 and 0.4 eV above the measured edge of absorption.", "Coordinates of k are in the reciprocal axes of the conventional cell.", "The remaining notes are on the crystal's structure and ground state.", "In a crystal of molecules, the gap in r²SCAN+rVV10 was typically 35 to 45% narrower than by G₀W₀ in our tests."], "structure": {"cell": {"a": 11.418, "b": 5.812, "c": 16.401, "beta": 95.52}, "sites": [["C", "4c", 0.0429, 0, 0.1878], ["C", "4c", 0.0799, 0.7015, 0.7129], ["C", "4c", 0.0874, 0.782, 0.2104], ["C", "4c", 0.1058, 0.1472, 0.1417], ["C", "4c", 0.1279, 0.5184, 0.6632], ["C", "4c", 0.1244, 0.6699, 0.9592], ["C", "4c", 0.1974, 0.7196, 0.1864], ["C", "4c", 0.2148, 0.0827, 0.1176], ["C", "4c", 0.2393, 0.3669, 0.8595], ["C", "4c", 0.2478, 0.8417, 0.4123], ["H", "4c", 0.0412, 0.057, 0.7941], ["H", "4c", 0.0622, 0.8533, 0.6732], ["H", "4c", 0.0731, 0.5088, 0.2856], ["H", "4c", 0.0558, 0.6287, 0.9103], ["H", "4c", 0.0713, 0.3162, 0.125], ["H", "4c", 0.0972, 0.8165, 0.9939], ["H", "4c", 0.1064, 0.1654, 0.3442], ["H", "4c", 0.1309, 0.0748, 0.5605], ["H", "4c", 0.1488, 0.7515, 0.7607], ["H", "4c", 0.1416, 0.5222, 0.9999], ["H", "4c", 0.1554, 0.3111, 0.8781], ["H", "4c", 0.1934, 0.3035, 0.4127], ["H", "4c", 0.2324, 0.5506, 0.2027], ["O", "4c", 0.2296, 0.7411, 0.9263], ["N", "4c", 0.023, 0.6229, 0.2512], ["N", "4c", 0.0752, 0.3278, 0.6389], ["N", "4c", 0.1532, 0.221, 0.5931], ["N", "4c", 0.1905, 0.2239, 0.3569], ["N", "4c", 0.2356, 0.5338, 0.6339], ["S", "4c", 0.1291, 0.7774, 0.4608]], "relaxed_in": "r²SCAN+rVV10", "starting_structure": "a measured one from the Crystallography Open Database"}, "values": {"refractive_index_at_long_wavelengths": 1.81, "electronic_permittivity": 3.27, "refractive_index_at_589_nm": 1.86, "refractive_index_at_589_nm_by_polarisation": {"at 34° from c": 1.64, "along b": 1.88, "at 28° from a": 2.04}, "birefringence_at_long_wavelengths": 0.349, "birefringence_at_589_nm": 0.399, "abbe_number": 22, "onset_of_direct_absorption_at_1_per_μm_eV": 4.07, "onset_above_band_gap_eV": 0.07, "onset_of_direct_absorption_at_10_per_μm_eV": 4.09, "direct_absorption_at_589_nm_per_μm": 0, "efficiency_of_an_ideal_solar_cell_0.5_μm_thick_by_direct_absorption_percent": 0.0}, "ground_state": {"method": "r²SCAN+rVV10", "program": "dft", "energy_above_hull_meV_per_atom": 241, "magnetic_order": "none"}, "notes_on_the_results": {"notes": ["Every transition is moved up by 0.83 eV, which makes the least direct gap 4.07 eV, as in HSE06. The band gap in HSE06 is 3.99 eV, and without phonons nothing is absorbed between the two.", "The transition across r²SCAN+rVV10's least direct gap, at a point near k = (0.12, 0.51, −0.4), is weak: its Kane energy 2|p|²/m is 0.36 eV, as a mean over polarisations. That is summed over the 2 transitions within about 0.03 eV of the lowest. The first transition at that point whose mean Kane energy is 1 eV or more lies 1.06 eV higher. But absorption is strong just above that gap, so the transition across the least direct gap doesn't describe the edge.", "Up to 11 eV, the mean ε₂, smoothed by 0.1 eV, has 5 peaks, of which the lowest in energy and the most prominent are 1.6 at 4.3 eV, 5.2 at 5.2 eV, 2.3 at 7.1 eV and 2.3 at 8.2 eV."]}, "run_times": {"this_property": ["HSE06 single point with band energies (60 atoms, 12 k-points, bands at 7 k-points): 56 s on 16 vCPUs (AMD EPYC).", "r²SCAN+rVV10 single point with independent-particle optics (60 atoms, 36 k-points, 18-point k-mesh for the optics, 227 bands, k·p interpolation between the k-points): 39 s on 16 vCPUs (AMD EPYC).", "r²SCAN+rVV10 single point with independent-particle optics (60 atoms, 36 k-points, 1 k-point for the optics, 82 empty bands): 45 s on 16 vCPUs (AMD EPYC).", "Together these used 37 vCPU-minutes."]}}